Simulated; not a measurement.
{"formula": "TmInSnCl6", "space_group": "P312", "property": "band gap", "method": {"name": "HSE06, without phonons or spin–orbit coupling, but for the values that name the coupling", "program": "our DFT code"}, "notes": ["HSE06's band edges were sought on its k-mesh, at points where the ground state's bands lie at or near their edges, and where its own levels pointed to a narrower gap. So a place that symmetry doesn't fix is usually taken from those bands, and is only rough.", "Real 4f levels can lie within the gap, and absorb light below it.", "Coordinates of k are in the reciprocal axes of the conventional cell.", "The remaining notes are on the crystal's structure and ground state.", "Tm is calculated as trivalent, with its 4f electrons held in the core, so their moment and levels are left out. Its PAW file is pslibrary's, regenerated with an added f projector that was set by agreement with VASP.", "Tm's empty 4f level may really lie below the conduction band, and narrow the gap.", "The ground state's values with spin–orbit coupling are our DFT code's without it, plus the changes that VASP finds in r²SCAN, since our DFT code can't add it with our PAW files that hold 4f electrons in the core."], "caution": "The crystal's structure or ground state is in some doubt; see the notes after the results.", "structure": {"cell": {"a": 7.145, "c": 6.366}, "sites": [["Tm", "1a", 0, 0, 0], ["In", "1d", "1/3", "2/3", 0.5], ["Sn", "1e", "2/3", "1/3", 0], ["Cl", "6l", 0.3089, 0.0242, 0.235]], "relaxed_in": "r²SCAN+rVV10", "starting_structure": "a calculated one from the Alexandria database"}, "values": {"band_gap_eV": 4.06, "gap_type": "indirect, but nearly direct", "valence_top_at": "Γ", "conduction_bottom_at": "near k = (0.33, 0.33, 0.06)", "least_direct_gap_eV": 4.08, "least_direct_gap_at": "Γ", "band_gap_with_spin_orbit_eV": 3.92, "least_direct_gap_with_spin_orbit_eV": 4.03}, "ground_state": {"method": "r²SCAN+rVV10", "program": "our DFT code", "energy_above_hull_meV_per_atom": 53, "band_gap_eV": 3.53, "band_gap_with_spin_orbit_eV": 3.39, "magnetic_order_without_4f_moments": "none"}, "notes_on_the_results": {"notes": ["The gap with spin–orbit coupling is HSE06's, less the 0.14 eV that the coupling takes from the gap in VASP's r²SCAN on this structure. That is only an estimate, and may be too wide, since VASP's band edges weren't searched for. The least direct gap with it is estimated in the same way. The coupling can't be added in our DFT code, since our PAW files with 4f electrons in the core are only scalar-relativistic.", "The remaining notes are on the crystal's structure and ground state.", "The ground state's band edges weren't searched for again with spin–orbit coupling, so its gap with that may be too wide."], "on_the_method": {"known_error": "In our tests on ten ionic halides to which it gave 4 to 6 eV, HSE06 was 1.1 to 2.6 eV narrower than the measured band gap."}}, "run_times": {"this_property": ["Our DFT code, HSE06 single point with band energies (9 atoms, 3×3×3 k-mesh, bands at 5 k-points): 1.8 min on 16 vCPUs (Intel Xeon)."]}}